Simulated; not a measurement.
{"formula": "ZnGa2GeN4", "space_group": "I-42m", "property": "point defect", "of": {"defect": "Si on Ga's site"}, "method": {"name": "HSE06 supercell at one k-point, with the atoms held where r²SCAN left them after a search in PBEsol, and corrected for its size", "program": "VASP 6.6.1, with our DFT code for the band gap and the permittivities, and pydefect 0.10.1 for the correction", "known_error": "Twenty donors' levels were 0.13 eV from measured ones on average, but the eight deeper than 0.1 eV were 0.3 off and the worst 1.2."}, "notes": ["Charges from +1 to −1 were calculated, in a supercell of 80 atoms whose images lie 10.0 Å apart. There, at one mean-value k-point, away from Γ, VASP relaxed nine defect structures with PBEsol, and then, with r²SCAN, the best at each charge that the defect held. A relaxation stops, often at its first step in the second functional, once it is predicted to gain under 4 meV more in the first or 8 meV in the second, and that gain is counted. One that runs out of steps may have up to 50 meV left. The size correction (after Kumagai and Oba) uses a static permittivity of 9.9 to 10.1 by axis.", "Only the nearest neighbours are listed, so longer bonds may be left out.", "The remaining notes are on the crystal's structure and ground state.", "The gap in r²SCAN is typically 20 to 30% too narrow, by our tests."], "caution": "Some of these results are doubtful; see the notes after them.", "values": {"host_band_gap_eV": 2.99, "stable_charges": [1, 0], "transition_levels": [{"charges": "+1/0", "above_valence_band_eV": 2.96, "below_conduction_band_eV": 0.03, "kind": "shallow donor"}]}, "structure": {"cell": {"a": 4.524, "c": 8.867}, "sites": [["Zn", "2a", 0, 0, 0], ["Ga", "4d", 0, 0.5, 0.25], ["Ge", "2b", 0, 0, 0.5], ["N", "8i", 0.234, 0.234, 0.3748]], "relaxed_in": "r²SCAN", "starting_structure": "a calculated one from the Alexandria database"}, "ground_state": {"method": "r²SCAN", "program": "our DFT code", "energy_above_hull_meV_per_atom": 6, "magnetic_order": "none"}, "notes_on_the_results": {"notes": ["VASP then ran HSE06 on two of the defect's structures and on the perfect cell, with the atoms held. Those are the states that were stable in r²SCAN or might become so, and the hybrid hasn't tested any other charge. The valence-band top is the perfect cell's highest level, moved by r²SCAN's step from its k-point to the true top, and the gap of 3.0 eV is HSE06's by our DFT code.", "As the Fermi level rises through the gap, the defect's charge goes from +1 to 0. (+1/0) is shallow: no deeper state of its electron was found, and a hydrogen-like model with a calculated band mass of 0.19 free-electron masses binds it by roughly 0.026 eV. No negative state was found to be stable in the gap.", "Counting from the valence-band top, the study from r²SCAN's energies, in the same gap, has (+1/0) shallow, about 0.026 eV from the conduction-band bottom by a hydrogen-like model.", "At a charge of +1, it has 4 N at 1.77 Å, where Ga had 4 N at 1.95 Å.", "In HSE06 some of the charge is in a band at a charge of 0, so that state is left out.", "At a charge of −1 the extra electrons spread widely from each of the search's usual starting structures that settled in PBEsol, whose conduction band lies too low. So three distorted starting structures were relaxed again at a k-point where that band lies 1.04 eV higher. None gave a settled structure with those electrons localised in the gap. A DX centre isn't ruled out.", "These further numbers aren't settled. A state at a charge of 0 isn't counted, since some of the charge is in a band. If it is counted, then by HSE06's own states, at +1 and 0, (+1/0) lies 0.55 eV inside the conduction band. The energy of so spread an electron depends on the cell. At its one k-point, the perfect crystal's lowest empty level lies 0.95 eV above the conduction-band bottom, and the electron gains up to 0.14 eV by exchange with itself.", "A shallow level's depth isn't the hybrid's own, since the model takes its mass and permittivity from the study in r²SCAN. HSE06 often makes so wide a gap too narrow, by a few tenths of an eV or, in the widest, by over 2 eV, so levels may lie further from one edge or both than is given, and one just inside the true gap may be missed."]}, "run_times": {"this_property": ["Our DFT code, r²SCAN single point (8 atoms, 5×5×5 k-mesh): 7 s on 4 vCPUs (AMD EPYC).", "Our DFT code, HSE06 single point (8 atoms, 5×5×5 k-mesh): 13 s on 16 vCPUs (AMD EPYC).", "Our DFT code, r²SCAN single point with band energies (8 atoms, 245 k-points, bands at 4 k-points): 8 s on 4 vCPUs (AMD EPYC).", "Our DFT code, r²SCAN DFPT Γ-point phonons, permittivity and Born charges with their ground state (8 atoms, 147 k-points, further k-points of its own for the field's response): 83 s on 4 vCPUs (Intel Xeon Platinum 8488C).", "pydefect, finite-size charge corrections, 9 runs: 2 to 3 s each on 4 vCPUs, summing to 20 s.", "Its runs, timed or not, include those on the perfect crystal, and the semilocal search for the defect's structures."]}}